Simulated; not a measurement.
{"formula": "Hg2MoO3(SeO3)", "space_group": "Pbcm", "property": "Bader charges", "method": {"name": "r²SCAN, with Bader's analysis of the density", "program": "our DFT code", "known_error": "In our tests on over 100 crystals, our DFT code's and VASP's mean charges of an element differed by 0.01 e in the median, and by about 0.3 e at most, in perchlorates, where our DFT code's match a calculation with all the electrons."}, "notes": ["Sites are numbered by element in the order of the structure's list, and are given only where an element's atoms differ by 0.05 e or more.", "A Bader charge is not an oxidation state: in a salt it's usually smaller, and in an alloy it also counts how the atoms share the space.", "Our own script averages the atoms' charges, and gives any maximum of the density on a bond between two like atoms of a non-metal or metalloid to those atoms.", "The values leave out spin–orbit coupling.", "The remaining notes are on the crystal's structure and ground state.", "The gap in r²SCAN is typically 20 to 30% too narrow, by our tests."], "structure": {"cell": {"a": 6.549, "b": 13.422, "c": 7.183}, "sites": [["Hg", "4d", 0.0434, 0.0193, 0.25], ["Hg", "4d", 0.4197, 0.0699, 0.25], ["Mo", "4c", 0.769, 0.25, 0], ["Se", "4d", 0.3464, 0.3495, 0.25], ["O", "4d", 0.2786, 0.4743, 0.25], ["O", "4d", 0.2999, 0.7039, 0.25], ["O", "8e", 0.0658, 0.6545, 0.5524], ["O", "8e", 0.4912, 0.6474, 0.5649]], "relaxed_in": "r²SCAN", "starting_structure": "a calculated one from the Materials Cloud three-dimensional crystals database, as copied in the data set Massive Atomic Diversity"}, "values": {"mean_charges_e": {"Hg": 0.69, "Mo": 2.8, "Se": 2.09, "O": -1.04}, "charges_of_unlike_sites_e": {"O1": -1.06, "O2": -1.12, "O3": -0.9, "O4": -1.15}, "mean_basin_volumes_Å3": {"Hg": 24.2, "Mo": 9.2, "Se": 16.1, "O": 14.0}}, "ground_state": {"method": "r²SCAN", "program": "our DFT code", "energy_above_hull_meV_per_atom": 0, "magnetic_order": "none"}, "run_times": {"this_property": ["Our DFT code, r²SCAN single point with Bader charges (40 atoms, 64 k-points): 47 s on 16 vCPUs (Intel Xeon)."]}}